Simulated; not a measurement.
{"formula": "MoSi2", "space_group": "P6_222", "property": "a dopant's or impurity's charge states, levels and formation energy", "of": {"defect": "As on Si's site"}, "series": ["Guests on Si's site in MoSi2 (P6_222)", "As on Si's site in different crystals"], "results": {"r²SCAN": {"method": {"name": "r²SCAN supercell at one k-point, searched from several starting structures in PBEsol, corrected for its size, and set against HSE06's band edges, with the energies of the states that are stable or nearly so from a larger supercell of 162 atoms at four k-points", "program": "VASP 6.6.1 for the supercells and the alignment of the band edges, and our DFT code for the host's permittivities, gap in HSE06 and competing phases, with our own scripts for the search, the relaxations and the size correction", "known_error": "As it's run here, 16 levels of single donors were 0.12 eV from measured ones on average, or 39% of their mean depth. It gave no value for 4 more, which may be the harder ones. For impurities of all sorts it missed our pass mark in Ge, since it lacked over a fifth of the levels and it often mistook the change from one guest to another: 29 levels were 24% of the gap off on average, and mostly too high. The tests of the method as it's run here weren't blind: the calculation, and our rules for which values count, were refined after results on those cases had been seen, though nothing was fitted to them. With earlier builds and no larger supercell, a blind test missed our pass mark on 20 donors, whose depths were 0.15 eV from measured ones on average (75% of the mean depth). Formation energies were checked only for 8 interstitial 3d metals in Si, and were 0.43 eV (16%) from measured ones on average, and mostly too low.", "formation_energies": "They are VASP's, all raised by 0.01 eV, which is our DFT code's difference from it on single points at a charge of +1, each with its own elements. That is because VASP's PAW files here are lighter."}, "values": {"host_band_gap_in_HSE06_eV": 0.54, "stable_charges": [1, 0], "further_charges_may_be_stable": true, "transition_levels": [{"charges": "+1/0", "rests_on": "a hydrogen-like model with r²SCAN's band mass", "above_valence_band_eV": 0.54, "below_conduction_band_eV": 0.0, "kind": "shallow donor"}], "formation_energy_with_fermi_level_at_valence_band_top_eV": {"+1": 1.1, "0": 1.63}, "formation_energy_with_fermi_level_in_mid_gap_eV": 1.36, "growth_for_these_energies": {"favours_the_defect": "most", "chemical_potentials_from_elements_at_0_K_eV": {"As": -0.02, "Si": -0.28}, "in_equilibrium_with": ["solid MoAs₂ from the Materials Project"]}}, "bader_charges": {"method": "Bader's partition of r²SCAN's density in our DFT code, on VASP's structures and spins, in units of e. They are usually much smaller than formal charges.", "doubt": "For this defect, or for many in silicon, our DFT code warned of the partition, or left some electrons in basins without a nucleus. So all these charges may be far off.", "by_the_cell's_charge": {"+1": {"guest": -0.55, "atom_that_it_replaces": -0.09, "nearest_neighbours": [{"element": "Mo", "count": 5, "mean_charge": 0.25, "in_the_perfect_crystal": 0.18}, {"element": "Si", "count": 5, "mean_charge": -0.04, "in_the_perfect_crystal": -0.09}]}}}, "second_code": {"method": "Our DFT code repeated the stable states in r²SCAN as single points on VASP's structures and spins, with its own PAW files and its own energies of the elements. It then searched each for a lower electronic state, with the spin free and the atoms held. The structures, the band edges, any change in a larger supercell and any hydrogen-like estimate are taken from the first calculation, so those aren't checked.", "formation_energy_from_the_elements_in_mid_gap": {"VASP_eV": 1.62, "dft_eV": 1.63, "difference_as_percent": 0.4}, "search_by_charge": {"+1": "It found no state more than 0.05 eV lower."}}}, "HSE06": {"method": {"name": "HSE06 supercell at one k-point, with the atoms relaxed from where r²SCAN left them after a search in PBEsol, and corrected for its size, with r²SCAN's changes of energy in a larger supercell of 162 atoms at four k-points", "program": "Our DFT code, after the semilocal runs in VASP 6.6.1, with our own scripts for the search, the relaxations and the size correction", "known_error": "As it's run here, 19 levels of single donors were 0.10 eV from measured ones on average, or 32% of their mean depth. It gave no value for 1 more, which may be the harder ones. For impurities of all sorts it missed our pass mark in Ge, since it lacked over a fifth of the levels and it often mistook the change from one guest to another: 30 levels were 24% of the gap off on average, and mostly too high. The tests of the method as it's run here weren't blind: the calculation, and our rules for which values count, were refined after results on those cases had been seen, though nothing was fitted to them. With an earlier build of VASP, no larger supercell and the atoms held, a blind test missed our pass mark on 20 donors, whose depths were 0.13 eV from measured ones on average (59% of the mean depth)."}, "values": {"host_band_gap_eV": 0.54, "stable_charges": [1, 0], "further_charges_may_be_stable": true, "transition_levels": [{"charges": "+1/0", "rests_on": "a hydrogen-like model with r²SCAN's band mass", "above_valence_band_eV": 0.54, "below_conduction_band_eV": 0.0, "kind": "shallow donor"}]}}, "DD-RSH-CAM": {"method": {"name": "DD-RSH-CAM supercell at one k-point, with the atoms relaxed from where r²SCAN left them after a search in PBEsol, and corrected for its size, with r²SCAN's changes of energy in a larger supercell of 162 atoms at four k-points", "program": "Our DFT code, after the semilocal runs in VASP 6.6.1, with our own scripts for the search, the relaxations and the size correction", "known_error": "As it's run here, 20 levels of single donors were 0.15 eV from measured ones on average, or 50% of their mean depth, and mostly too deep. For impurities of all sorts it missed our pass mark in Ge, since it lacked over a fifth of the levels and it often mistook the change from one guest to another: 30 levels were 23% of the gap off on average, and mostly too high. The tests of the method as it's run here weren't blind: the calculation, and our rules for which values count, were refined after results on those cases had been seen, though nothing was fitted to them. With an earlier build of VASP, no larger supercell and the atoms held, a blind test missed our pass mark on 17 donors, whose depths were 0.19 eV from measured ones on average (79% of the mean depth)."}, "values": {"host_band_gap_eV": 0.36, "stable_charges": [1, 0], "further_charges_may_be_stable": true, "transition_levels": [{"charges": "+1/0", "rests_on": "a hydrogen-like model with r²SCAN's band mass", "above_valence_band_eV": 0.36, "below_conduction_band_eV": 0.0, "kind": "shallow donor"}]}}}, "agreement": "The functionals r²SCAN, HSE06 and DD-RSH-CAM agree that this defect can turn positive (a donor level), and that it is stable at a charge of +1 and 0. A level counts here however deep it is, and needn't dope the crystal. Further charges may be stable in each. The one level that can be compared is (+1/0): r²SCAN, HSE06 and DD-RSH-CAM make it shallow by the same hydrogen-like model, and differ by under 1% of the gap. These results aren't independent: the hybrids start from r²SCAN's structures and spins, or from each other's, and try no other charge, and r²SCAN takes HSE06's band edges.", "formation_energy_from_the_elements_in_mid_gap": {"about": "The guest comes from its element at 0 K, and any atom that it replaces returns to its own, so no compound limits their chemical potentials. The Fermi level is in the middle of HSE06's gap, and each method has its own lowest charge there. The elements have r²SCAN's structures and magnetic orders in each method, but for weak moments and moves worth under 0.05 eV, and any change that r²SCAN found in a larger supercell is added in each. Unless it's noted otherwise, the r²SCAN and rev-vdW-DF2 values are VASP's, shifted by our DFT code's difference from it on single points in r²SCAN. The HSE06 value comes from the same code and supercells as its levels, with no dispersion forces. The rev-vdW-DF2 value comes from single points in VASP on r²SCAN's structures and spins, at each charge within 0.5 eV of the lowest in r²SCAN. HSE06's and rev-vdW-DF2's formation energies haven't been checked against measurements.", "r²SCAN": {"program": "VASP, shifted towards our DFT code", "charge": 1, "energy_eV": 1.63}, "HSE06": {"program": "our DFT code", "charge": 1, "energy_eV": 1.62, "by_charge_with_fermi_level_at_valence_band_top_eV": {"+1": 1.35}}, "rev-vdW-DF2": {"program": "VASP, shifted towards our DFT code", "charge": 1, "energy_eV": 1.6}, "agreement": {"on_the_sign": "they agree", "spread_eV": 0.03, "spread_as_percent_of_the_mean_size": 2}}, "explaining_quantities": {"about": "These are for the first supercell, and the charges that came out stable, except those whose energy is only an estimate. Each functional relaxes from the last one's structure, and stops once it's predicted to gain under 8 meV more (16 in r²SCAN, after its first step), so distances may be a few hundredths of an Å off its own minimum, or still the last one's. One k-point can split bonds that should be equal, by as much as 6% for a soft centre in a narrow gap, and so a splitting of that size doesn't show a real distortion. A guest's move off its site may be false too. Orbitals are Kohn–Sham ones at the supercell's one k-point, which misses the band edges, and count from that functional's own valence-band top with no correction for the cell's charge, so they aren't transition levels. The nearest atoms needn't all be bonded.", "host_band_edges_on_r²SCAN's_structure_with_the_mean_potentials_aligned": {"r²SCAN": {"valence_band_top_eV": 0.0, "conduction_band_bottom_eV": 0.16}, "HSE06": {"valence_band_top_eV": -0.21, "conduction_band_bottom_eV": 0.32}}, "host_static_permittivity_in_r²SCAN_principal_values": [47.0, 55.0, 55.0], "r²SCAN": {"moments_and_shares": "within VASP's atomic spheres", "nearest_atoms_of_the_replaced_atom_Å": {"Si": [2.54, 2.56, 2.6, 2.66, 2.68, 3.14, 3.15], "Mo": [2.56, 2.57, 2.63, 2.64, 2.67]}, "by_charge": {"+1": {"no_atom_moved_in_this_functional": true, "nearest_atoms_Å": {"Mo": [2.56, 2.58, 2.62, 2.64, 2.68], "Si": [2.61, 2.62, 2.64, 2.71, 2.74, 3.15, 3.15]}, "guest_off_its_site_Å": 0.02, "largest_move_of_a_host_atom_Å": 0.07, "the_cell's_moment_μB": 0, "highest_filled_orbital": {"eV": -0.36, "percent_on_the_guest": 0}, "lowest_empty_orbital": {"eV": 0.47, "percent_on_the_guest": 5}}}}, "HSE06": {"moments_and_shares": "Hirshfeld's and Voronoi's, in our DFT code", "nearest_atoms_of_the_replaced_atom_Å": {"Si": [2.54, 2.56, 2.6, 2.66, 2.68, 3.14, 3.15], "Mo": [2.56, 2.57, 2.63, 2.64, 2.67]}, "by_charge": {"+1": {"no_atom_moved_in_this_functional": true, "nearest_atoms_Å": {"Mo": [2.56, 2.58, 2.62, 2.64, 2.68], "Si": [2.61, 2.62, 2.64, 2.71, 2.74, 3.15, 3.15]}, "guest_off_its_site_Å": 0.02, "largest_move_of_a_host_atom_Å": 0.07, "the_cell's_moment_μB": 0, "highest_filled_orbital": {"eV": -0.38, "percent_on_the_guest": 1}, "lowest_empty_orbital": {"eV": 0.85, "percent_on_the_guest": 4}}}}, "DD-RSH-CAM": {"moments_and_shares": "Hirshfeld's and Voronoi's, in our DFT code", "nearest_atoms_of_the_replaced_atom_Å": {"Si": [2.54, 2.56, 2.6, 2.66, 2.68, 3.14, 3.15], "Mo": [2.56, 2.57, 2.63, 2.64, 2.67]}, "by_charge": {"+1": {"no_atom_moved_in_this_functional": true, "nearest_atoms_Å": {"Mo": [2.56, 2.58, 2.62, 2.64, 2.68], "Si": [2.61, 2.62, 2.64, 2.71, 2.74, 3.15, 3.15]}, "guest_off_its_site_Å": 0.02, "largest_move_of_a_host_atom_Å": 0.07, "the_cell's_moment_μB": 0, "highest_filled_orbital": {"eV": -0.38, "percent_on_the_guest": 1}, "lowest_empty_orbital": {"eV": 0.65, "percent_on_the_guest": 4}}}}}, "structure": {"host": {"relaxed_in": "r²SCAN", "relaxed_by": "our DFT code", "cell": {"a": 4.584, "c": 6.577}, "sites": [["Mo", "3c", 0.5, 0, 0], ["Si", "6i", 0.1639, 0.3278, 0]], "starting_structure": "a calculated one from the Materials Project"}, "defect_in_r²SCAN": {"supercell_vectors_Å": [[0.0, -7.94, -6.577], [0.0, -7.94, 6.577], [-9.168, 0.0, -6.577]], "the_16_nearest_atoms_from_the_guest_by_charge_Å": {"+1": [["Mo", 1.14, 0.7, 2.18], ["Mo", -1.16, 0.7, -2.19], ["Si", 1.14, -0.65, -2.25], ["Mo", 2.28, -1.29, 0.01], ["Si", -1.18, -0.65, 2.25], ["Mo", -2.3, -1.29, 0.01], ["Si", -0.02, -2.64, 0.0], ["Mo", -0.01, 2.68, 0.01], ["Si", 2.32, 1.41, 0.0], ["Si", -2.35, 1.41, 0.0], ["Si", 1.12, -1.95, 2.2], ["Si", -1.14, -1.94, -2.2], ["Si", 1.16, 2.04, -2.2], ["Si", -1.18, 2.04, 2.2], ["Mo", 1.14, -3.27, -2.19], ["Mo", -1.16, -3.26, 2.19]]}}}, "notes": {"on all the methods": ["Charges from +1 to −1 were calculated, in a supercell of 72 atoms whose images lie 10.3 Å apart. There, at one mean-value k-point, away from Γ, VASP relaxed 23 defect structures with PBEsol, and then, with r²SCAN, the best at each charge that the defect held. A relaxation stops, often at its first step in the second functional, once it is predicted to gain under 4 meV more in the first or 8 meV in the second (16 after its first step), and that gain is counted. One that runs out of steps may have up to 50 meV left. The size correction (after Kumagai and Oba) uses a static permittivity of 47 to 55 by axis. That permittivity may not be converged. Of the structures in PBEsol, 8 began from random distortions, at charges of +1 and 0. Where PBEsol left other forms near the best there, the lowest few were relaxed in r²SCAN too. That stage found no clearly lower state that is counted.", "At a charge of +1, it has 5 Mo at 2.56 to 2.68 Å and 5 Si at 2.61 to 2.74 Å, where Si had 5 Si at 2.55 to 2.67 Å and 5 Mo at 2.57 to 2.67 Å.", "At a charge of −1 the extra electrons spread widely from each of the search's usual starting structures that settled in PBEsol, whose conduction band lies too low. So four distorted starting structures were relaxed again at a k-point where that band lies 0.08 eV higher. None gave a settled structure with those electrons localised in the gap. A DX centre isn't ruled out.", "Only the nearest neighbours are listed, so longer bonds may be left out.", "Every value leaves out spin–orbit coupling, which in r²SCAN hardly changes the host's gap.", "The host was relaxed with its symmetry kept. On a coarser k-mesh that both codes took, VASP's gap with the supercell's PAW files differs from our DFT code's in HSE06 by +0.002 eV (+0.4%), and in DD-RSH-CAM by −0.005 eV (−1.4%).", "DD-RSH-CAM's share of exact exchange comes from the electronic permittivity in r²SCAN, and wasn't made self-consistent. Fitted to the screening in the random-phase approximation on r²SCAN's bands, its inverse range is 1.50 Å⁻¹.", "The search can still miss a lower structure. In 91 settled defects of a random sample, twelve further random starting structures at each charge that they held lowered the least energy at some Fermi level by over 0.1 eV in 11, in r²SCAN's first supercell. The median of those falls was 0.4 eV (17% of the gap), and the largest 1.9 eV. Counting unstable charges too, 27 of 424 states fell by over 0.1 eV. This record's values include no such further random structures.", "To scale any error here, 0.1 eV is 19% of this crystal's gap in HSE06. The tests and other runs of ours that the methods' notes cite mostly used earlier builds of the programs."], "on r²SCAN": ["Aligned by the mean electrostatic potential, HSE06's valence-band top lies 0.21 eV below r²SCAN's, and its conduction-band bottom 0.16 eV above r²SCAN's, whose gap is 0.16 eV with the supercell's settings. Unless it is said below, a deep level stays put while those edges move, so its depth changes by that edge's shift.", "With r²SCAN, VASP also relaxed the states that are stable or nearly so in a larger supercell, of 162 atoms whose images lie 13.2 Å apart, and corrected them likewise. That changed their energies by −0.01 eV at +1 and −0.10 eV at 0. In that cell they and the perfect crystal were last relaxed with four k-points in place of one, which by itself changed their energies by up to 0.01 eV, except that a state with a trapped or a widely spread carrier kept one, and takes that change from a state without it. The results include those changes, while the structures are the first cell's. Any other charge takes the change of the nearest one that was repeated. Counting from the valence-band top, the first cell alone gave (+1/0) shallow, under 0.01 eV from the conduction-band bottom by a hydrogen-like model.", "The level (+1/0) is shallow: no deeper state of its electron was found by a search that began in PBEsol, and a hydrogen-like model with a calculated band mass of 0.42 free-electron masses binds it by under 0.01 eV.", "With the Fermi level at the valence-band top, the formation energy is 2.60 eV at a charge of −1. By these runs that charge is never stable, and in a larger cell the defect may not keep it.", "The chemical potentials rest on energies at 0 K in r²SCAN, by our DFT code, of the elements, the host and any competing phases, each relaxed within its symmetry and searched for lower magnetic states in small cells. Those phases were picked from lists of known and predicted crystals by earlier calculations and learned potentials' estimates, so one may have been missed. Unmeasured cells that seem to be only the host with a little of the guest weren't counted.", "The formation energy depends only on the difference between the two chemical potentials, and other pairs may give the same."], "on HSE06": ["Our DFT code then relaxed the perfect cell and three of the defect's structures in HSE06, on the same lattice. The perfect cell's atoms hardly moved. The valence-band top and the gap of 0.54 eV are HSE06's by our DFT code for the crystal's own cell, whose atoms were relaxed likewise, but on a k-mesh and with its symmetry kept. That hardly changed the gap.", "At each structure's end our DFT code searched for a lower electronic state, with the net spin free. The atoms were held in that search, so it can miss a state that is lower only once they have moved. For the states that count it found none more than 0.03 eV lower.", "With r²SCAN, VASP also relaxed the states that are stable or nearly so in a larger supercell, of 162 atoms whose images lie 13.2 Å apart, and corrected them likewise. That changed their energies by −0.01 eV at +1 and −0.10 eV at 0. In that cell they and the perfect crystal were last relaxed with four k-points in place of one, which by itself changed their energies by up to 0.01 eV, except that a state with a trapped or a widely spread carrier kept one, and takes that change from a state without it. HSE06 wasn't run in that cell, and its energies at those charges are given the same changes. Any other charge takes the change of the nearest one that was repeated.", "As the Fermi level rises through the gap, the defect's charge goes from +1 to 0. (+1/0) is shallow: no deeper state of its electron was found, and a hydrogen-like model with a calculated band mass of 0.42 free-electron masses binds it by under 0.01 eV. No negative state was found to be stable in the gap (though the crossing (+1/−1) lies only 0.07 eV inside the conduction band).", "Counting from the valence-band top, the study from r²SCAN's energies, in the same gap, has (+1/0) shallow, under 0.01 eV from the conduction-band bottom by a hydrogen-like model.", "The defect's own relaxation in HSE06 gained 0.00 eV at +1, 0.00 eV at 0 and 0.01 eV at −1.", "A shallow level's depth isn't the hybrid's own, since the model takes the mass and permittivity that the study in r²SCAN used."], "on DD-RSH-CAM": ["Our DFT code then relaxed the perfect cell and three of the defect's structures in DD-RSH-CAM, on the same lattice. The perfect cell's atoms hardly moved. The valence-band top and the gap of 0.36 eV are DD-RSH-CAM's by our DFT code for the crystal's own cell, whose atoms were relaxed likewise, but on a k-mesh and with its symmetry kept. That hardly changed the gap. DD-RSH-CAM's share of exact exchange falls from 100% at short range to 4% at long range, which is the inverse of the crystal's electronic permittivity, and is half way between at 0.3 Å. Where a band edge is made of d levels whose shell isn't full, DD-RSH-CAM's gap can be far too wide: by 1 to 3 eV in the monoxides from MnO to NiO (Liu et al., 2020, J. Phys.: Condens. Matter 32, 015502). In our tests it is 0.7 eV too wide in TiO₂, whose shell is empty, and in LiCoO₂, whose cobalt has no moment, it is 6.5 eV where HSE06 gives 4.2.", "At each structure's end our DFT code searched for a lower electronic state, with the net spin free. The atoms were held in that search, so it can miss a state that is lower only once they have moved. For the states that count it found none more than 0.03 eV lower.", "With r²SCAN, VASP also relaxed the states that are stable or nearly so in a larger supercell, of 162 atoms whose images lie 13.2 Å apart, and corrected them likewise. That changed their energies by −0.01 eV at +1 and −0.10 eV at 0. In that cell they and the perfect crystal were last relaxed with four k-points in place of one, which by itself changed their energies by up to 0.01 eV, except that a state with a trapped or a widely spread carrier kept one, and takes that change from a state without it. DD-RSH-CAM wasn't run in that cell, and its energies at those charges are given the same changes. Any other charge takes the change of the nearest one that was repeated.", "As the Fermi level rises through the gap, the defect's charge goes from +1 to 0. (+1/0) is shallow: no deeper state of its electron was found, and a hydrogen-like model with a calculated band mass of 0.42 free-electron masses binds it by under 0.01 eV. No negative state was found to be stable in the gap (though the crossing (+1/−1) lies only 0.11 eV inside the conduction band).", "Counting from the valence-band top, the study from r²SCAN's energies, in HSE06's gap of 0.5 eV, has (+1/0) shallow, under 0.01 eV from the conduction-band bottom by a hydrogen-like model.", "The defect's own relaxation in DD-RSH-CAM gained 0.00 eV at +1, 0.00 eV at 0 and 0.01 eV at −1.", "A shallow level's depth isn't the hybrid's own, since the model takes the mass and permittivity that the study in r²SCAN used."]}, "run_times": ["HSE06 single point, with a search for lower states, in our DFT code (72 atoms): 204 s on 8 vCPUs (AMD EPYC).", "HSE06 relaxation, with a search for lower states, in our DFT code, 4 runs (72 atoms): 83 to 1,219 s each on 8 vCPUs (AMD EPYC, Intel Xeon).", "HSE06 band edges of the host in our DFT code, 2 runs (9 atoms): 5 to 23 s each on 16 vCPUs (AMD EPYC, Intel Xeon).", "HSE06 relaxation of the host's own cell in our DFT code (9 atoms): 14 s on 8 vCPUs (AMD EPYC).", "DD-RSH-CAM single point, with a search for lower states, in our DFT code (72 atoms): 238 s on 8 vCPUs (AMD EPYC).", "DD-RSH-CAM relaxation, with a search for lower states, in our DFT code, 4 runs (72 atoms): 83 to 704 s each on 8 vCPUs (AMD EPYC, Intel Xeon).", "DD-RSH-CAM band edges of the host in our DFT code (9 atoms): 10 s on 16 vCPUs (AMD EPYC).", "DD-RSH-CAM relaxation of the host's own cell in our DFT code (9 atoms): 30 s on 8 vCPUs (Intel Xeon).", "DD-RSH-CAM band edges of the host in our DFT code (9 atoms): 13 s on 8 vCPUs (AMD EPYC).", "HSE06 single point of a reference in our DFT code, 2 runs (2 atoms): 7 to 28 s each on 8 vCPUs (AMD EPYC).", "r²SCAN single point, with a search for lower states, in our DFT code, 2 runs (72 atoms): 38 to 99 s each on 8 vCPUs (AMD EPYC, Intel Xeon).", "r²SCAN single point of a reference in our DFT code, 2 runs (2 atoms): 3 to 5 s each on 8 vCPUs (AMD EPYC)."]}